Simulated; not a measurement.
{"formula": "La2RhPdP2O2", "space_group": "P-4m2", "property": "orbital make-up of the electronic states", "method": {"name": "r²SCAN, with Löwdin's projections of the states", "program": "our DFT code", "known_error": "In our tests on 61 crystals, our DFT code and VASP agreed within 0.05 eV on a centre and 1 point on a share nine times in ten, but another choice of orbitals often changes a share by 10 to 60% of itself, and typically moves a centre by 0.1 eV, or by 0.3 for an early metal's d and 0.7 for a metal's p."}, "notes": ["Our DFT code projects the states on free atoms' orbitals, made orthogonal by Löwdin's method, and our own script averages over energy, so counts and shares are approximate.", "A shell's centre is the mean energy of the middle 80% of its filled states, over all its element's atoms, and its marks are the means around their 10% and 90% points. Its count includes its share of the bonds, so a formally empty shell has one too.", "What a shell has below the lowest energy that is counted, as in the 2s bands of N, O and F, is left out, so its count can be short.", "Energies are from the Fermi level, and states are counted down to −12 eV. A shell may have gaps between its marks, so its centre is a mean and needn't be a level. Weight in a distant band can pull a mark far out, and the centre too.", "Densities of states are of both spins, and are converged to about 5%, except beside narrow peaks and in dips. Those at the Fermi level are averaged over about 0.1 eV, so beside a steep edge they take in its tail.", "The rest of the states lies in shells that aren't named, such as most elements' outer s, or in no orbital, as between the atoms. Most metals' empty p shells aren't projected on, so their neighbours' counts and shares take in part of that weight.", "The d shell of La is wide enough to take in part of the neighbours' states, so its weight in the filled states and at the Fermi level can be too high.", "The f shell of La is empty in the free atom, so its count is mixed in from other states, and its weight in the filled states and at the Fermi level depends much on the projection."], "values": {"filled_shells": {"La 5d": {"electrons_per_atom": 1.4, "centre_eV": -4.29, "lower_mark_eV": -6.2, "upper_mark_eV": -1.6}, "La 4f": {"electrons_per_atom": 0.2, "centre_eV": -3.48, "lower_mark_eV": -4.8, "upper_mark_eV": -0.9}, "Rh 4d": {"electrons_per_atom": 8.3, "centre_eV": -3.31, "lower_mark_eV": -5.8, "upper_mark_eV": -0.9}, "Pd 4d": {"electrons_per_atom": 9.2, "centre_eV": -4.37, "lower_mark_eV": -6.2, "upper_mark_eV": -2.0}, "P 3p": {"electrons_per_atom": 3.6, "centre_eV": -4.19, "lower_mark_eV": -6.2, "upper_mark_eV": -0.9}, "O 2p": {"electrons_per_atom": 4.7, "centre_eV": -4.13, "lower_mark_eV": -4.9, "upper_mark_eV": -3.2}}, "states_at_the_fermi_level_per_eV_per_atom": 0.36, "mean_states_per_eV_per_atom_in_ranges_from_the_fermi_level": {"−1.5 to 0 eV": 0.29, "−0.3 to 0 eV": 0.41, "0 to 0.3 eV": 0.36, "0 to 1.5 eV": 0.38}, "shares_at_the_fermi_level_percent": {"P 3p": 35, "Rh 4d": 28, "Pd 4d": 14, "La 5d": 10, "La 4f": 3, "O 2p": 2, "the rest": 8}, "states_at_the_fermi_level_per_eV_per_atom_of_its_element": {"La 5d": 0.15, "La 4f": 0.044, "Rh 4d": 0.82, "Pd 4d": 0.4, "P 3p": 0.5, "O 2p": 0.029}}, "structure": {"cell": {"a": 4.12, "c": 8.381}, "sites": [["La", "2g", 0, 0.5, 0.357], ["Rh", "1a", 0, 0, 0], ["Pd", "1b", 0.5, 0.5, 0], ["P", "2g", 0, 0.5, 0.8597], ["O", "1c", 0.5, 0.5, 0.5], ["O", "1d", 0, 0, 0.5]], "relaxed_in": "r²SCAN", "starting_structure": "a calculated one from the Open Quantum Materials Database"}, "ground_state": {"method": "r²SCAN", "program": "our DFT code", "energy_above_hull_meV_per_atom": 25, "magnetic_order": "none"}, "notes_on_the_results": {"notes": ["Within 1.5 eV of the Fermi level the density of states, per eV and atom and averaged over about 0.1 eV, is highest (0.55) at +1.05 eV. It stays above half of that from −0.68 to +1.28 eV. Within 1.5 eV of the Fermi level it is lowest (0.11) at −1.00 eV."]}, "run_times": {"this_property": ["Our DFT code, r²SCAN single point with density of states (8 atoms, 405 k-points, 2,048-point k-mesh for the density of states): 12 s on 16 vCPUs (AMD EPYC)."]}}